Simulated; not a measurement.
{"formula": "V2CrAs4", "space_group": "C2/m", "property": "magnetocrystalline anisotropy and orbital moments", "method": {"name": "r²SCAN with spin–orbit coupling, in the projected form, by second variation, summed by tetrahedra, without the spins' canting", "program": "dft", "known_error": "On 20 ferromagnetic metals in our tests, given their measured structures and orders, it had the measured easy direction for 16 and the anisotropy constant within a factor of two for 10, but another order can reverse its sign. r²SCAN has no unique form for spins that can tilt. On 60 random magnets with small cells, in the DFT code but with smearing, older PAW data and coarser k-meshes, the spin–orbit part in its multicollinear form, which we trust less, differed from the projected form's by a median of 21%, and had the other sign for 6."}, "notes": ["The anisotropy field is 2K/M, the magnetic hardness is √(K/μ₀M²), and the bound on the energy product is for a coercivity as large as that field.", "The anisotropy is for 0 K, and includes the dipolar energy. We haven't tested the orbital moments against measurements.", "An element's sites are numbered as they come in the structure.", "The remaining notes are on the crystal's structure and ground state.", "r²SCAN puts the magnetic metals Cr, Fe and Co too low in energy beside many of their compounds, so one that has been made can seem unstable, most of all where that element is among its competing phases.", "r²SCAN can give a metal moments that are too large, or that the real one lacks, and can choose the wrong order."], "caution": "The crystal's structure or ground state is in some doubt; see the notes after the results.", "values": {"anisotropy_constant_MJ_per_m3": 0.2, "anisotropy_energy_meV_per_magnetic_atom": 0.051, "easy_axis": "[0.84 0 1]", "hard_axis": "[−0.06 0 1]", "direction_is_clear_of_the_k_point_error": true, "anisotropy_field_T": 1.3, "magnetic_hardness_parameter": 1.3, "bound_on_the_energy_product_kJ_per_m3": 30, "spin_magnetisation_T": 0.39, "orbital_moments_μB": {"spins along [0.84 0 1]": {"V": -0.013, "Cr": -0.014}, "spins along b": {"V": -0.009, "Cr": -0.013}}}, "structure": {"cell": {"a": 13.142, "b": 3.455, "c": 5.974, "beta": 116.28}, "sites": [["V", "4i", 0.2521, 0, 0.249], ["Cr", "2a", 0, 0, 0], ["As", "4i", 0.1211, 0, 0.7844], ["As", "4i", 0.3796, 0, 0.7028]], "relaxed_in": "r²SCAN", "starting_structure": "a calculated one from the Alexandria database"}, "ground_state": {"method": "r²SCAN", "program": "dft", "energy_above_hull_meV_per_atom": 121, "magnetic_order": "ferromagnetic", "kind_of_order_is_decided_in_this_method": false}, "notes_on_the_results": {"notes": ["Spin–orbit coupling is added to the collinear state by second variation. In r²SCAN the spin moments within atomic spheres are V 0.93, Cr 2.50, As1 −0.15, As2 −0.14 μB. The magnetic atoms are taken to be those of V and Cr.", "The easiest direction is [0.84 0 1]. Spins along b cost 0.051 meV per magnetic atom more, and along [−0.06 0 1], the hardest, 0.083. The barrier between the first two is K = 0.202 MJ/m³, to within about 0.007 from the k-points and how they are summed.", "In meV per magnetic atom, the energy along b less that along [0.84 0 1] is made of +0.054 from spin–orbit coupling in second variation with smearing, −0.001 from removing the smearing and −0.001 from the dipolar fields between the atoms (without a sample's shape). Half the change in each element's spin–orbit energy is V +0.008, Cr −0.012, As +0.053. That splits what two elements cause together equally between them, and would add up to the first part if second order were exact.", "Orbital moments are means over a site's atoms, projected on orthogonalised (Löwdin) atomic orbitals, in second variation, and positive where parallel to the atom's spin.", "The dipolar part is summed over the spin density of the run without spin–orbit coupling. It leaves out each atom's field on itself, taking an atom to be all the points that lie nearest to it. With touching spheres as the atoms, it would be −0.003 meV per magnetic atom, in place of −0.001.", "In its projected form, r²SCAN sees the spin density only along the direction that is being tested, so a tilt of the spins away from that direction has no exchange field. Symmetry lets the spins cant when they lie along some of these directions. The projected form leaves out the energy of that canting, which can exceed the whole anisotropy, and reverse its sign.", "The finest k-mesh has 3,072 points. The directions' energies are summed on it by tetrahedra, which have no smearing but converge more slowly with the k-mesh. The density, the spin and orbital moments and the elements' shares have a Gaussian smearing of 0.1 eV. The PAW data and the cutoff, of 528 eV, are the defaults of the DFT code.", "The remaining notes are on the crystal's structure and ground state.", "The magnetic order is undecided, since the lowest states are too close to rank with confidence."]}, "run_times": {"this_property": ["r²SCAN single point (7 atoms, 384 k-points, spin-polarised): 33 s on 4 vCPUs (Intel Xeon).", "NumPy and SciPy, dipolar sum over the spin density: 4 s on 4 vCPUs (Intel Xeon).", "r²SCAN single point with force-theorem magnetic anisotropy, continued from the converged state, 2 runs (7 atoms, 384 k-points, spin-polarised): 82 s and 4.6 min (3,072-point k-mesh for the non-self-consistent bands) on 4 vCPUs (Intel Xeon).", "Together these used 26 vCPU-minutes."]}}